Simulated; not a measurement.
{"formula": "CsAu2PS4", "space_group": "I222", "property": "effective masses", "method": {"name": "r²SCAN+rVV10 without spin–orbit coupling or phonons, as the bare bands' conductivity masses, averaged over each edge's carriers at 300 K", "program": "The DFT code and BoltzTraP2 26.3.1", "known_error": "In our tests against HSE06 with spin–orbit coupling, r²SCAN's mean masses were 8% off for the electrons of 12 semiconductors and 13% off for the holes of nine, which were mostly too light."}, "notes": ["A carrier's mass is the harmonic mean over directions.", "The distance to the next band is the least at one k-point, among the states within 0.1 eV of the edge.", "Spin–orbit coupling on its heavy atoms can change the masses markedly.", "Coordinates of k are in the reciprocal axes of the conventional cell.", "The remaining notes are on the crystal's structure and ground state.", "The gap in r²SCAN+rVV10 is typically 20 to 30% too narrow, by our tests.", "With spin–orbit coupling a gap in r²SCAN+rVV10 is usually too narrow, so it needn't be nearer the real one than the gap without."], "values": {"electron_mass_mₑ": 0.65, "electron_masses_by_direction_mₑ": {"along a": 0.62, "along c": 0.65, "along b": 0.68}, "electron_density_of_states_mass_mₑ": 1.0, "effective_density_of_conduction_states_at_300_K_per_cm3": 2.6e+19, "conduction_bottom_at": "near k = (0.25, 0, 1)", "distance_to_the_next_conduction_band_eV": 0.73, "hole_mass_mₑ": 0.77, "hole_masses_by_direction_mₑ": {"along b": 0.56, "along c": 0.62, "along a": 2.0}, "hole_density_of_states_mass_mₑ": 0.87, "effective_density_of_valence_states_at_300_K_per_cm3": 2e+19, "valence_top_at": "zone-boundary point k = (0, 0, 1)", "distance_to_the_next_valence_band_eV": 0.37}, "structure": {"cell": {"a": 6.072, "b": 8.067, "c": 8.747}, "sites": [["Cs", "2a", 0, 0, 0], ["Au", "4j", 0, 0.5, 0.1675], ["P", "2c", 0, 0, 0.5], ["S", "8k", 0.1827, 0.1569, 0.3615]], "relaxed_in": "r²SCAN+rVV10", "starting_structure": "a calculated one from the Alexandria database"}, "ground_state": {"method": "r²SCAN+rVV10", "program": "dft", "energy_above_hull_meV_per_atom": 41, "magnetic_order": "none"}, "run_times": {"this_property": ["r²SCAN+rVV10 single point with band energies, 3 runs (8 atoms, 45 k-points): from 14 s (bands at 1 k-point) to 18 s (bands at 51 k-points) on 4 vCPUs (Intel Xeon), summing to 48 s.", "r²SCAN+rVV10 single point with band energies, 4 runs (8 atoms, 45 k-points): from 9 s to 18 s (both of those: bands at 320 k-points) on 16 vCPUs, summing to 59 s.", "BoltzTraP2, band interpolation and Boltzmann transport (8 atoms, 3 bands, 542 irreducible k-points): 19 s on 4 vCPUs (AMD EPYC).", "Together these used 20 vCPU-minutes."]}}